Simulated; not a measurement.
{"formula": "C8H11Cl3CuN4O3", "space_group": "P-1", "property": "refractive index and optical absorption", "method": {"name": "r²SCAN+rVV10 by independent particles, moved to HSE06's gap, without excitons, local fields, phonons or spin–orbit coupling", "program": "dft", "known_error": "We have no test on magnets, and in our tests on 54 other crystals with direct gaps over 1.2 eV, it missed the refractive index measured below the gap by 3% on average."}, "notes": ["The onsets share the error of HSE06's gap. In our tests on nine magnetic oxides of copper, HSE06's gap was always wider than the measured one, by 1.4 eV on average.", "The remaining notes are on the crystal's structure and ground state.", "r²SCAN binds monovalent Cu in halides too weakly against divalent Cu and the metal, by 0.3 to 0.5 eV for each Cu atom in our tests against measurement. So it makes the real CuCl, CuBr and CuI unstable, and halides with less Cu too stable.", "Without a U, the gap in r²SCAN+rVV10 of a compound with moments on an open d shell can be several times too narrow.", "r²SCAN+rVV10 can choose the wrong magnetic order, or give one to a crystal that really has none."], "caution": "Some of these results are doubtful; see the notes after them.", "values": {"refractive_index_at_long_wavelengths": 1.75, "electronic_permittivity": 3.06, "refractive_index_at_589_nm": 1.79, "refractive_index_at_589_nm_by_polarisation": {"at 40° from a": 1.67, "at 45° from b": 1.82, "at 36° from c": 1.87}, "birefringence_at_long_wavelengths": 0.197, "birefringence_at_589_nm": 0.205, "abbe_number": 24, "onset_of_direct_absorption_at_1_per_μm_eV": 3.28, "onset_above_band_gap_eV": 0.15, "onset_of_direct_absorption_at_10_per_μm_eV": 3.71, "direct_absorption_at_589_nm_per_μm": 0, "efficiency_of_an_ideal_solar_cell_0.5_μm_thick_by_direct_absorption_percent": 1.7}, "structure": {"cell": {"a": 7.411, "b": 8.616, "c": 10.563, "alpha": 95.98, "beta": 100.21, "gamma": 101.67}, "sites": [["Cu", "2i", 0.0743, 0.4496, 0.3495], ["C", "2i", 0.1028, 0.1289, 0.3646], ["C", "2i", 0.3063, 0.032, 0.5262], ["C", "2i", 0.3124, 0.1415, 0.9306], ["C", "2i", 0.3299, 0.3083, 0.5263], ["C", "2i", 0.3981, 0.1852, 0.5798], ["C", "2i", 0.4114, 0.6808, 0.9489], ["C", "2i", 0.4303, 0.1066, 0.15], ["C", "2i", 0.4554, 0.274, 0.937], ["O", "2i", 0.0202, 0.8991, 0.7345], ["O", "2i", 0.0707, 0.7717, 0.0112], ["O", "2i", 0.4181, 0.0364, 0.2431], ["N", "2i", 0.163, 0.0067, 0.4236], ["N", "2i", 0.1871, 0.2821, 0.4259], ["N", "2i", 0.304, 0.0615, 0.0321], ["N", "2i", 0.4252, 0.7628, 0.8494], ["H", "2i", 0.0293, 0.2862, 0.061], ["H", "2i", 0.0487, 0.7208, 0.0869], ["H", "2i", 0.0998, 0.892, 0.3796], ["H", "2i", 0.1995, 0.9571, 0.025], ["H", "2i", 0.2028, 0.0928, 0.8449], ["H", "2i", 0.293, 0.5791, 0.9334], ["H", "2i", 0.3411, 0.9267, 0.5624], ["H", "2i", 0.333, 0.724, 0.761], ["H", "2i", 0.3903, 0.4324, 0.5679], ["H", "2i", 0.465, 0.3391, 0.8558], ["H", "2i", 0.5162, 0.2094, 0.6608], ["Cl", "2i", 0.0639, 0.3643, 0.7427], ["Cl", "2i", 0.1976, 0.6463, 0.5641], ["Cl", "2i", 0.2677, 0.4534, 0.2035]], "relaxed_in": "r²SCAN+rVV10", "starting_structure": "a measured one from the Crystallography Open Database"}, "ground_state": {"method": "r²SCAN+rVV10", "program": "dft", "energy_above_hull_meV_per_atom": 175, "magnetic_order": "ferromagnetic", "kind_of_order_is_decided_in_this_method": false}, "notes_on_the_results": {"notes": ["Every transition is moved up by 1.64 eV, which makes the least direct gap 3.21 eV, as in HSE06. The band gap in HSE06 is 3.13 eV, and without a phonon or the flip of a spin nothing is absorbed between the two.", "The transition across r²SCAN+rVV10's least direct gap, at Γ, is forbidden or nearly so: its Kane energy 2|p|²/m is under 0.01 eV. The first transition at that point whose mean Kane energy is 1 eV or more lies 1.69 eV higher.", "Some polarisation reaches 1 per μm at 3.26 eV, and each has done so by 3.63 eV. But they don't all reach it at once until 4.13 eV.", "Up to 10 eV, the mean ε₂, smoothed by 0.1 eV, has 5 peaks, of which the lowest in energy and the most prominent are 0.56 at 3.7 eV, 2.1 at 5.1 eV, 3.9 at 7.0 eV and 2.4 at 8.3 eV.", "Sunlight (AM1.5G) offers 1.3 mA/cm² above the band gap of 3.13 eV, of which a film 500 nm thick on a mirror, with no reflection at its front, absorbs 0.7 by direct transitions. With only the radiative loss of a perfect absorber with that gap, a film's efficiency would be 1.7%. That is as uncertain as the absorption near the edge.", "The shift exceeds the gap that it corrects, so the strength of the absorption near the edge is uncertain. Where that absorption is strong, the index is uncertain too, even at long wavelengths. In a magnet one shift for all transitions is crude, and those within an ion's own shell, which colour many such crystals, are missing. Local fields, which are strong in a molecule or a molecular ion, would lower the index most along its bonds, and can halve the birefringence, though they hardly changed a carbonate's.", "The remaining notes are on the crystal's structure and ground state.", "The magnetic order is undecided, since the lowest states are too close to rank with confidence."]}, "run_times": {"this_property": ["HSE06 single point with band energies (60 atoms, 12 k-points, bands at 7 k-points, spin-polarised): 89 s on 32 vCPUs (Intel Xeon).", "r²SCAN+rVV10 single point with independent-particle optics (60 atoms, 90 k-points, 45-point k-mesh for the optics, 273 bands, k·p interpolation between the k-points, spin-polarised): 4.8 min on 16 vCPUs (Intel Xeon).", "r²SCAN+rVV10 single point with independent-particle optics (60 atoms, 90 k-points, 1 k-point for the optics, 79 empty bands, spin-polarised): 5.0 min on 16 vCPUs (Intel Xeon).", "Together these used 3.4 vCPU-hours."]}}